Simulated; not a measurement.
{"material": "GaN with Zn on 8.33% of the cation sites and Hf on 8.33% of the cation sites, as a (0001) film at -2% biaxial strain", "series": ["GaN with 4 X on cation sites and 4 Hf on cation sites, in a cell of 48 formula units, as a film at -2% strain: the element X changes", "GaN with 4 Zn on cation sites and 4 X on cation sites, in a cell of 48 formula units, as a film at -2% strain: the element X changes", "GaN with 4 Zn on cation sites and 4 Hf on cation sites, in a cell of 48 formula units, as a film: the strain changes", "GaN with n Zn on cation sites and n Hf on cation sites, in a cell of 48 formula units, as a film at -2% strain: the number n changes"], "method": "Plane-wave PAW DFT in our DFT code, with static nuclei, in a neutral periodic cell of 48 formula units, Ga40Zn4Hf4N48. Structures were searched with the learned potential PET-MAD, which also proposed the steps, and relaxed on r²SCAN+rVV10's forces at the k-point (¼, ¼, ¼). Values in r²SCAN, PBEsol and LDA are each relaxed again in that functional, on its own lattice, and HSE06's are single points on the r²SCAN+rVV10 structures. Energies, gaps and charges are taken on four k-points that include Γ, after a search for lower electronic states, which also tries spin in the main method, and in the others if the gap is narrow. A gap is between the last filled and the first empty level there, a defect's included. The smooth cutoff is centred at 570 eV, or 510 eV in HSE06. The film is a bulk cell with no surfaces, whose plane is held at this strain from the same composition's stress-free wurtzite phase (positive is tensile). Its height is free. The cations are in one fixed quasi-random arrangement. Coordinations are Hoppe's effective ones, with their weighted bond lengths. The dopants' and vacancies' sites aren't searched again in the reversed state, so it can differ in energy. Uniform reversal is a climbing elastic band on which the columns of atoms along c are held in step. The atoms are otherwise free. A barrier is its top over the starting state. That top wasn't tested for a second unstable direction, so a lower way may lie beside it. The polarisation is half the charge that a reversal moves along c, by Berry phases. Those phases, and the images' and the reversed state's energies, are at (¼, ¼, ¼). The steepest slope is the field along c at which the band's own path would run downhill throughout. Nothing is relaxed in a field, so it only estimates the intrinsic coercive field. Real films switch by nuclei and moving walls, at lower fields. The free path holds no atoms, and its barrier depends on the cell's size. It was searched with PET-MAD, on which its way between the saddles rests. The other methods have only the saddle that is highest in the main one.", "known_errors": ["The checks against measurements give mean differences, for r²SCAN+rVV10 unless another method is named. Our marks were set beforehand. A value's is in brackets, and changes between compositions or stresses have to be within 50% of their size, with 80% going the right way.", "The polarisation, against the remanent one of AlScN, AlBN, AlYN, AlGdN, GaScN and ZnMgO films: 7% off on 15 values (mark 10%); the changes are 37% off; 6 of 6 go the right way. This met our marks.", "The steepest slope of a uniform reversal's energy against its polarisation, in stress-free cells, against alloy films' coercive fields: 4.0 times as large on 9 values (mark 50%). This missed our marks. In clamped AlScN it's 6 times. Films switch by nuclei and moving walls.", "That slope's relative changes, against those of coercive fields: the changes are 39% off; 12 of 14 go the right way. This met our marks.", "Barriers have no measured values. Other dopants weren't checked, nor the effects of vacancies.", "VASP's r²SCAN+rVV10 differs by 1% on 6 barriers (of 228 meV per formula unit on average).", "In undoped crystals, on 24 barriers (of 409 meV per formula unit on average), the differences from the RPA are 3% for r²SCAN+rVV10, 4% for r²SCAN, 8% for PBEsol, 4% for LDA and 2% for HSE06.", "The free path is searched twice, the second time harder, and the lower sound one is kept. ", "Our DFT code warns that the Berry phases' mesh is coarse, but 2×2×4 k-points changed 7 polarisations by 0.2% at most.", "Another quasi-random arrangement of the dopants changed 12 uniform barriers by 4% on average, and 19 meV per formula unit at most."], "starting_state": {"r²SCAN+rVV10": {"a_A": 3.156, "c_A": 5.258, "c_over_a": 1.666, "mean_u": 0.3734, "least_and_most_buckling_of_a_column_A": [0.56, 0.71], "volume_per_cation_site_A3": 22.67, "by_element": {"Ga": {"coordination": 4.0, "bond_A": 1.93, "bader_charge_e": 1.67}, "Zn": {"coordination": 4.0, "bond_A": 2.009, "bader_charge_e": 1.12}, "Hf": {"coordination": 4.0, "bond_A": 2.024, "bader_charge_e": 2.31}, "N": {"coordination": 4.0, "bond_A": 1.943, "bader_charge_e": -1.68}}, "mean_stress_in_the_plane_GPa": -8.5}, "gap_eV": {"r²SCAN+rVV10": 2.04, "HSE06": 2.93}}, "uniform_reversal": {"by the layered hexagonal structure": {"motion": "Each buckled layer flattens, and buckles the other way.", "barrier_meV_per_formula_unit": {"r²SCAN+rVV10": 558.0, "r²SCAN": 543.9, "PBEsol": 529.1, "LDA": 559.3, "HSE06": 555.1}, "polarisation_uC_per_cm2": {"r²SCAN+rVV10": 136.8, "r²SCAN": 136.0, "PBEsol": 136.5, "LDA": 139.5}, "steepest_slope_as_a_field_there_and_back_MV_per_cm": {"r²SCAN+rVV10": [44.7, 43.4], "r²SCAN": [43.6, 42.9], "PBEsol": [42.6, 41.5], "LDA": [45.8, 44.1]}, "reversed_state's_energy_meV_per_formula_unit": {"r²SCAN+rVV10": 2.5, "r²SCAN": 2.5, "PBEsol": 2.2, "LDA": 2.2}, "r²SCAN+rVV10": {"anions'_mean_travel_against_the_cations_A": 1.33, "effective_charge_of_an_anion_over_that_travel_e": -2.91, "images": {"charge_switched_uC_per_cm2": [0.0, 1.1, 9.2, 27.9, 55.2, 92.3, 136.1, 181.0, 217.0, 244.0, 263.5, 272.1, 273.6], "energy_meV_per_formula_unit": [0.0, 1.6, 23.5, 115.9, 287.3, 475.6, 558.2, 472.0, 291.7, 126.6, 30.9, 5.1, 2.5], "largest_force_left_eV_per_A": 0.03}}, "top": {"r²SCAN+rVV10": {"a_A": 3.156, "c_A": 5.237, "c_over_a": 1.66, "mean_u": 0.5001, "least_and_most_buckling_of_a_column_A": [0.0, 0.01], "volume_per_cation_site_A3": 22.58, "by_element": {"Ga": {"coordination": 3.1, "bond_A": 1.827, "bader_charge_e": 1.68}, "Zn": {"coordination": 3.0, "bond_A": 1.878, "bader_charge_e": 1.1}, "Hf": {"coordination": 3.9, "bond_A": 2.004, "bader_charge_e": 2.36}, "N": {"coordination": 3.1, "bond_A": 1.842, "bader_charge_e": -1.69}}, "mean_stress_in_the_plane_GPa": -27.9}, "gap_eV": {"r²SCAN+rVV10": 1.99, "HSE06": 2.8}}}}, "lowest_free_path_found": {"search": "PET-MAD relaxed 10 paths, towards 1 reversed state. The one that was kept, by its r²SCAN+rVV10 top, began as the route by the layered hexagonal structure, taken by single columns. It has 19 high summits in PET-MAD, of which r²SCAN+rVV10 refined 1.", "barrier_meV_per_formula_unit": {"r²SCAN+rVV10": 116.2, "r²SCAN": 108.7, "PBEsol": 108.8, "LDA": 117.0, "HSE06": 104.9}, "r²SCAN+rVV10": {"barrier_eV_per_cell": 5.58, "barrier_over_the_lowest_uniform_one": 0.21, "columns_at_the_top": {"under a fifth of the way": 7, "on their way": 1, "over four fifths of the way": 16}}, "top": {"r²SCAN+rVV10": {"a_A": 3.156, "c_A": 5.394, "c_over_a": 1.71, "mean_u": 0.5466, "least_and_most_buckling_of_a_column_A": [-0.77, 0.77], "volume_per_cation_site_A3": 23.26, "by_element": {"Ga": {"coordination": 3.9, "bond_A": 1.922, "bader_charge_e": 1.67}, "Zn": {"coordination": 3.8, "bond_A": 2.004, "bader_charge_e": 1.11}, "Hf": {"coordination": 4.0, "bond_A": 2.025, "bader_charge_e": 2.31}, "N": {"coordination": 3.9, "bond_A": 1.936, "bader_charge_e": -1.68}}, "mean_stress_in_the_plane_GPa": -9.2}, "gap_eV": {"r²SCAN+rVV10": 2.03, "HSE06": 2.92}}}, "changes": {"from": "GaN with Zn on 8.33% of the cation sites and Hf on 8.33% of the cation sites, as a (0001) film at 0% biaxial strain", "the barrier to uniform reversal by the layered hexagonal structure, in meV per formula unit": {"r²SCAN+rVV10": 106.7, "r²SCAN": 97.1, "PBEsol": 100.7, "LDA": 108.8, "HSE06": 100.0, "methods_agree_on_the_sign": "yes"}, "the barrier on the lowest free path found, in meV per formula unit": {"r²SCAN+rVV10": 12.4, "r²SCAN": 10.8, "PBEsol": 11.7, "LDA": 12.9, "HSE06": 9.3, "methods_agree_on_the_sign": "yes"}, "the polarisation that reverses by the layered hexagonal structure, in μC/cm²": {"r²SCAN+rVV10": 9.2, "r²SCAN": 8.9, "PBEsol": 9.1, "LDA": 9.5, "methods_agree_on_the_sign": "yes"}}, "r²SCAN+rVV10_structure_at_the_top_by_the_layered_hexagonal_structure": {"cell_A": [[9.467, 0.0, 0.0], [0.0, 10.931, 0.0], [0.0, 0.0, 10.475]], "fractional_positions": {"Ga": "0.0086 0.9986 0.9651; 0.1725 0.2467 0.9585; 0.0036 0.1621 0.2060; 0.1688 0.4109 0.2172; 0.9900 0.9982 0.4746; 0.1590 0.2442 0.4809; 0.9989 0.1656 0.7300; 0.1667 0.4144 0.7152; 0.0026 0.4986 0.9560; 0.1727 0.7539 0.9475; 0.0073 0.6740 0.1971; 0.1658 0.9248 0.2555; 0.9943 0.5004 0.4737; 0.1647 0.7497 0.4927; 0.0003 0.6680 0.7344; 0.1661 0.9220 0.6919; 0.3326 0.0005 0.9690; 0.4930 0.2509 0.9413; 0.3330 0.1685 0.2498; 0.4954 0.4025 0.2148; 0.5084 0.2458 0.4957; 0.3326 0.1622 0.6955; 0.3343 0.4996 0.9578; 0.4983 0.7489 0.9489; 0.4975 0.9344 0.2240; 0.5024 0.7528 0.4896; 0.4990 0.9201 0.7199; 0.8348 0.2521 0.9644; 0.6604 0.1586 0.1839; 0.6701 0.9990 0.4866; 0.8299 0.2458 0.4647; 0.6676 0.1635 0.7468; 0.8349 0.4152 0.7161; 0.6661 0.5009 0.9533; 0.8332 0.7496 0.9637; 0.8336 0.9252 0.1869; 0.6723 0.4992 0.4765; 0.8356 0.7505 0.4707; 0.6706 0.6688 0.7173; 0.8324 0.9194 0.7487", "Zn": "0.3371 0.9998 0.4731; 0.4994 0.4172 0.7201; 0.3323 0.6664 0.7214; 0.6610 0.9983 0.9577", "Hf": "0.3282 0.6678 0.2168; 0.3348 0.4979 0.4788; 0.8367 0.4138 0.2114; 0.6665 0.6739 0.2184", "N": "0.0009 0.0001 0.2164; 0.1627 0.2483 0.2316; 0.9931 0.1635 0.4793; 0.1519 0.4108 0.4738; 0.9988 0.9992 0.7235; 0.1659 0.2481 0.7078; 0.0028 0.1674 0.9569; 0.1702 0.4146 0.9587; 0.0159 0.5089 0.1983; 0.1586 0.7607 0.2372; 0.9972 0.6637 0.4794; 0.1602 0.9178 0.4713; 0.9992 0.4987 0.7315; 0.1637 0.7531 0.7032; 0.0056 0.6670 0.9521; 0.1696 0.9137 0.9765; 0.3274 0.0056 0.2116; 0.5001 0.2408 0.2155; 0.3344 0.1738 0.4701; 0.5147 0.4096 0.4630; 0.3287 0.0004 0.7310; 0.4994 0.2449 0.7219; 0.3344 0.1666 0.9756; 0.4992 0.4181 0.9714; 0.3341 0.4864 0.2524; 0.4957 0.7703 0.2154; 0.3353 0.6779 0.4396; 0.5041 0.9158 0.4996; 0.3289 0.4996 0.6846; 0.5046 0.7482 0.7232; 0.3317 0.6635 0.9975; 0.4938 0.9129 0.9444; 0.6703 0.0002 0.2355; 0.8326 0.2364 0.1929; 0.6689 0.1639 0.4699; 0.8344 0.4138 0.4345; 0.6712 0.0008 0.7086; 0.8329 0.2529 0.7367; 0.6644 0.1719 0.9608; 0.8334 0.4213 0.9932; 0.6533 0.4950 0.2132; 0.8456 0.7577 0.1944; 0.6673 0.6657 0.4419; 0.8308 0.9116 0.4651; 0.6733 0.5031 0.7170; 0.8325 0.7513 0.7404; 0.6637 0.6660 0.9936; 0.8377 0.9183 0.9705"}}, "run_times": ["one route's r²SCAN+rVV10 relaxations and elastic bands in our DFT code, with starts and steps from PET-MAD (96 atoms): 1,027 s on 8 vCPUs (AMD EPYC 9755).", "a search for paths with PET-MAD, and its r²SCAN+rVV10 saddles in our DFT code, 2 runs (96 atoms): 2,966 to 7,218 s each on 16 vCPUs (AMD EPYC 9755).", "r²SCAN+rVV10 single points in our DFT code, with a search for lower electronic states and Bader charges (96 atoms): 720 s on 8 vCPUs (AMD EPYC 9755).", "the phases, bands and saddle relaxed again in r²SCAN, in our DFT code, with steps from PET-MAD (96 atoms): 1,149 s on 8 vCPUs (AMD EPYC 9755).", "r²SCAN single points in our DFT code, with a search for lower electronic states (96 atoms): 321 s on 8 vCPUs (AMD EPYC 9755).", "the phases, bands and saddle relaxed again in PBEsol, in our DFT code, with steps from PET-MAD (96 atoms): 505 s on 8 vCPUs (AMD EPYC 9755).", "PBEsol single points in our DFT code, with a search for lower electronic states (96 atoms): 109 s on 8 vCPUs (AMD EPYC 9755).", "the phases, bands and saddle relaxed again in LDA, in our DFT code, with steps from PET-MAD (96 atoms): 682 s on 8 vCPUs (AMD EPYC 9755).", "LDA single points in our DFT code, with a search for lower electronic states (96 atoms): 75 s on 8 vCPUs (AMD EPYC 9755).", "HSE06 single points in our DFT code, with a search for lower electronic states (96 atoms): 34 s on one H100.", "r²SCAN+rVV10 single points in our DFT code, with a search for lower electronic states and Berry phases (96 atoms): 803 s on 8 vCPUs (Intel Xeon 6975P-C).", "r²SCAN single points in our DFT code, with a search for lower electronic states and Berry phases (96 atoms): 752 s on 8 vCPUs (AMD EPYC 9755).", "PBEsol single points in our DFT code, with a search for lower electronic states and Berry phases (96 atoms): 169 s on 8 vCPUs (AMD EPYC 9755).", "LDA single points in our DFT code, with a search for lower electronic states and Berry phases (96 atoms): 227 s on 8 vCPUs (AMD EPYC 9755)."]}